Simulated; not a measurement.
{"formula": "CuTa2O6", "space_group": "Pmmm", "property": "band gap", "method": {"name": "HSE06, without phonons or spin–orbit coupling, but for the values that name the coupling", "program": "dft", "known_error": "In our tests on nine magnetic oxides of copper, HSE06's gap was always wider than the measured one, by 1.4 eV on average."}, "notes": ["The least direct gap is taken within one spin.", "Excitations within a partly filled d shell can absorb light far below this gap.", "That is with the moments along c, and is only an estimate, since a magnet's band edges may be other states in the two methods.", "Coordinates of k are in the reciprocal axes of the conventional cell.", "The remaining notes are on the crystal's structure and ground state.", "r²SCAN can choose the wrong magnetic order, or give one to a crystal that really has none."], "caution": "The crystal's structure or ground state is in some doubt; see the notes after the results.", "values": {"band_gap_eV": 3.14, "gap_type": "between opposite spins", "valence_top_at": "zone-boundary point k = (0.5, 0.5, 0.5)", "conduction_bottom_at": "zone-boundary point k = (0, 0, 0.5)", "least_direct_gap_eV": 3.39, "least_direct_gap_at": "zone-boundary point k = (0, 0, 0.5)", "band_gap_with_spin_orbit_eV": 3.14, "sizes_of_the_largest_moments_within_atomic_spheres_μB": {"Cu": 0.76}}, "measured": ["Measured on CuTa2O6 (phase not stated): band gap 2.4 eV (approximate).", "Measured on CuTa2O6 (phase not stated): band gap 2.4 eV."], "structure": {"cell": {"a": 7.483, "b": 7.516, "c": 7.552}, "sites": [["Cu", "1a", 0, 0, 0], ["Cu", "1b", 0.5, 0, 0], ["Cu", "1c", 0, 0, 0.5], ["Cu", "1f", 0.5, 0.5, 0], ["Ta", "8A", 0.2522, 0.255, 0.2535], ["O", "4u", 0, 0.1876, 0.1817], ["O", "4v", 0.5, 0.2874, 0.3104], ["O", "4w", 0.3118, 0, 0.1828], ["O", "4x", 0.1948, 0.5, 0.2932], ["O", "4y", 0.3131, 0.3164, 0], ["O", "4z", 0.1873, 0.1811, 0.5]], "relaxed_in": "r²SCAN", "starting_structure": "a calculated one from the Open Quantum Materials Database"}, "ground_state": {"method": "r²SCAN", "program": "dft", "energy_above_hull_meV_per_atom": 2, "band_gap_eV": 1.02, "band_gap_with_spin_orbit_eV": 1.02, "magnetic_order": "ferrimagnetic", "kind_of_order_is_decided_in_this_method": false}, "notes_on_the_results": {"notes": ["The valence top is in the spin of the negative moments, and the conduction bottom in the other.", "Spin–orbit coupling doesn't change the gap in r²SCAN on this structure, and so is taken not to change HSE06's.", "The remaining notes are on the crystal's structure and ground state.", "The magnetic order is undecided, since the lowest states are too close to rank with confidence. Its opposed Cu moments are equal, as in an antiferromagnet, and it counts as ferrimagnetic only because no symmetry relates their sites."]}, "run_times": {"this_property": ["HSE06 single point with band energies (36 atoms, 3×3×3 k-mesh, bands at 7 k-points, spin-polarised): 92 s on 32 vCPUs (AMD EPYC)."]}}